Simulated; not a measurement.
{"material": "amorphous SiO₂/largely crystalline HfO₂ with an oxide layer of 75% Sn and 25% Li", "family": "dipole layers between amorphous silica and largely crystalline hafnia", "design": {"dopant": "Sn", "codopant": "Li", "share": 25}, "added_cations_1e14_per_cm2": {"Li": 1.81, "Sn": 5.44}, "method": "Learned potentials made this structure. NEP89 quenched the two films, and PET-MAD relaxed them, and then, with every mass set to 25 u, melted the middle of the stack at 5000 K, held it at 3200 K for 4.5 ps, cooled it to 1400 K in 9 ps and then to 100 K, and relaxed it. r²SCAN at 500 eV (PAW, Γ point, dipole correction) then relaxed it for up to 12 steps, towards 0.12 eV/Å. Atoms tagged 0 stayed where the potentials put them, and those tagged 2 moved as one body. The undoped stacks' and crystalline oxides' values were calculated beforehand in the DFT code, with the same PAW files. A threshold shift is the vacuum step of a blank, which is the same stack with a layer of HfO₂, less this stack's.", "check_against_measurements": "This method missed its check: for six elements, differences between mean shifts were 0.32 V off, where 0.25 was allowed and predicting no change gives 0.44. That supports a large change's direction, and not its size. The other quantities are unchecked. No measured shift was compared for Li. No measured shift was compared for Sn.", "limits": "There is no silicon channel, gate metal or fixed charge, and the layer was put at the interface by hand. The potentials have no explicit long-range electrostatics. PET-MAD's energies favour large dipoles more than r²SCAN's do, so it probably exaggerates differences between layers. The slab's free faces can set its gap. The melt's height is fixed by an assumed volume for each oxide, which the added thickness mostly repeats.", "note": "This is one small glass. Its step scatters from glass to glass by 0.6 to 1.2 V, depending on the layer, so only the mean of many is a prediction. A state's shares are as the DFT code divides it among the atoms, and another division would give other shares.", "zero_of_the_shifts": "The blank only adds HfO₂ to HfO₂, which should shift nothing, yet its vacuum step lies 0.26 ± 0.05 V from that of the stack with no layer, for an unknown cause. So the zero of these shifts is unsure by about that much, and those from the blank were mostly more negative than the measured ones.", "threshold_shift_of_all_cells_V": {"mean": -0.307, "standard_error": 0.076, "cells": 122, "mean_from_the_stack_with_no_layer": -0.059}, "r2SCAN": {"vacuum_step_hafnia_less_silica_eV": -1.214, "slab_gap_eV": 2.798, "highest_filled_state_shares": {"O": 0.93, "Si": 0.0, "Hf": 0.05, "Li": 0.0, "Sn": 0.01}, "lowest_empty_state_shares": {"O": 0.55, "Si": 0.02, "Hf": 0.09, "Li": 0.0, "Sn": 0.34}, "threshold_shift_V": 0.44, "largest_force_left_eV_per_angstrom": 0.105, "dopants": {"Li": {"effective_coordination_number": 2.72, "oxygen_bond_angstrom": 1.958, "share_of_its_oxygens_on_Si": 0.14, "share_of_its_oxygens_on_Hf": 0.86}, "Sn": {"effective_coordination_number": 4.97, "oxygen_bond_angstrom": 2.029, "share_of_its_oxygens_on_Si": 0.35, "share_of_its_oxygens_on_Hf": 0.69}}, "Si_O_Si_bridges": 43, "oxygens_on_one_Si": 11, "O_O_bonds": 0}, "structure_from_the_learned_potentials": {"cell_angstrom": [10.5, 10.5, 29.0], "elements": "O O O O O O Si O O O O Si O Si O O O O O O Si Si O O O Si O O Si Si O O Si O O O Si Si O O O Si O Si O Si O O O O O Si Si Si O O Si Si O Si O Si O Si O O O Si O O O Si O O O Hf O O O Hf Hf Hf O O O Hf Hf O O O O O O O O O O O Hf O O Hf O Hf O Hf O O Hf Hf O O Hf O O Hf Hf Hf O O O O O Hf Hf Hf O O O O O O Hf O O O Hf Hf O O Hf Hf O O Li O Sn O O Sn O O O Li O Sn O Sn O O Sn O Sn O O", "tags": "100011010110110101000100011010111101001101001011100110001101101100100010121122221211212212122221111112212112212121122112222121111212211211122212111111111111111111111", "positions_angstrom": [[9.591, 8.058, 14.988], [0.661, 9.747, 8.306], [6.392, 0.08, 6.041], [7.056, 6.276, 7.931], [3.433, 4.057, 17.033], [6.51, 4.539, 9.844], [3.548, 4.322, 8.552], [2.801, 3.545, 13.203], [1.014, 5.761, 5.683], [1.529, 9.575, 10.925], [5.013, 7.136, 12.691], [2.032, 4.522, 5.982], [3.467, 7.675, 10.54], [7.314, 9.08, 9.91], [0.21, 8.219, 6.188], [9.005, 2.377, 9.708], [8.786, 9.761, 7.03], [0.795, 6.878, 10.383], [6.623, 9.384, 8.455], [3.448, 2.837, 9.2], [7.683, 5.137, 8.861], [4.643, 8.228, 11.525], [4.848, 4.446, 7.583], [6.923, 8.059, 6.105], [3.56, 4.6, 5.33], [9.879, 6.904, 9.529], [3.168, 5.383, 9.692], [0.083, 6.417, 8.094], [1.529, 10.377, 9.528], [8.781, 2.547, 8.055], [6.067, 8.371, 10.739], [2.361, 5.879, 12.123], [2.282, 9.96, 12.34], [3.854, 9.476, 12.249], [0.452, 0.403, 5.927], [4.712, 4.646, 11.998], [10.4, 6.648, 6.484], [6.131, 1.59, 6.608], [0.579, 3.062, 11.638], [9.516, 5.116, 14.083], [1.228, 3.154, 5.533], [3.442, 5.026, 12.984], [7.602, 1.926, 7.167], [0.953, 1.858, 6.494], [8.792, 8.2, 9.704], [5.069, 4.354, 5.976], [8.85, 5.69, 9.9], [7.504, 0.012, 10.559], [9.697, 0.871, 11.734], [2.431, 1.623, 7.103], [10.278, 2.245, 7.548], [1.639, 2.503, 12.815], [10.269, 1.916, 10.683], [3.51, 1.493, 8.295], [5.62, 2.829, 5.656], [5.017, 1.381, 7.762], [6.391, 6.467, 13.286], [6.189, 4.241, 11.432], [8.871, 6.285, 5.998], [2.385, 6.467, 10.616], [0.93, 1.354, 9.751], [7.275, 6.494, 6.339], [7.151, 5.304, 12.286], [0.482, 9.01, 14.896], [2.263, 4.556, 7.594], [8.531, 4.134, 7.923], [7.405, 7.662, 13.541], [10.399, 9.663, 6.86], [6.222, 5.468, 5.584], [3.064, 0.186, 9.105], [1.471, 9.303, 13.58], [7.186, 9.444, 6.92], [0.75, 1.169, 20.02], [4.133, 10.145, 23.658], [7.841, 8.946, 19.357], [0.858, 0.203, 17.957], [9.369, 2.498, 21.656], [7.629, 7.704, 23.612], [7.635, 10.147, 23.66], [5.88, 3.746, 23.24], [7.357, 0.012, 18.121], [7.632, 1.087, 22.135], [2.331, 1.691, 17.96], [5.482, 9.376, 18.451], [4.13, 2.452, 23.607], [2.148, 2.759, 16.16], [4.135, 6.332, 22.134], [9.382, 10.468, 21.846], [8.178, 5.377, 16.181], [4.129, 4.895, 23.666], [0.338, 1.82, 16.626], [2.375, 2.492, 21.655], [0.635, 4.892, 23.67], [9.377, 7.746, 21.655], [5.884, 10.469, 21.843], [7.675, 6.459, 19.953], [2.847, 6.754, 17.69], [4.083, 1.337, 20.077], [2.345, 2.702, 19.65], [2.754, 9.617, 18.407], [4.233, 8.798, 15.845], [5.884, 8.997, 23.233], [5.878, 2.495, 21.652], [4.294, 5.236, 18.303], [7.63, 4.896, 23.67], [9.52, 2.339, 19.54], [8.057, 2.686, 15.812], [0.625, 2.45, 23.611], [9.379, 3.746, 23.245], [7.674, 5.349, 18.085], [5.884, 5.216, 21.85], [7.029, 0.14, 13.567], [7.632, 6.335, 22.14], [8.73, 3.872, 18.701], [6.149, 5.452, 14.517], [2.386, 8.994, 23.233], [0.636, 6.329, 22.138], [6.027, 7.822, 19.488], [3.404, 1.22, 15.787], [2.391, 7.741, 21.648], [7.624, 2.453, 23.613], [4.139, 7.702, 23.606], [9.383, 5.219, 21.858], [2.286, 7.866, 19.365], [4.132, 1.083, 22.133], [10.134, 6.036, 15.742], [0.741, 6.595, 19.994], [7.468, 1.491, 19.907], [5.698, 1.256, 17.768], [0.64, 7.7, 23.605], [6.076, 4.083, 18.473], [2.384, 5.214, 21.848], [9.383, 8.998, 23.238], [5.904, 6.545, 17.941], [0.458, 8.967, 19.098], [0.633, 10.141, 23.664], [9.496, 7.704, 19.512], [7.78, 4.229, 14.559], [4.13, 6.865, 19.933], [2.38, 10.466, 21.844], [0.631, 1.082, 22.137], [2.381, 3.745, 23.24], [9.497, 6.581, 17.869], [5.885, 7.744, 21.648], [9.768, 4.309, 12.441], [9.759, 10.369, 14.481], [4.164, 10.417, 17.115], [9.309, 0.685, 18.299], [3.906, 3.987, 19.795], [7.981, 9.244, 14.553], [0.811, 4.639, 16.388], [7.489, 9.704, 16.387], [1.244, 7.389, 15.228], [0.313, 5.038, 18.372], [8.659, 2.698, 13.316], [7.743, 1.216, 12.114], [6.463, 2.699, 11.743], [9.624, 1.792, 15.01], [0.968, 9.665, 16.29], [2.266, 1.086, 12.404], [5.64, 2.431, 19.488], [3.497, 5.682, 14.478], [3.136, 7.209, 15.691], [0.661, 3.654, 19.489], [0.919, 2.43, 14.271]]}, "structure_after_r2SCAN": {"cell_angstrom": [10.5, 10.5, 29.0], "elements": "O O O O O O Si O O O O Si O Si O O O O O O Si Si O O O Si O O Si Si O O Si O O O Si Si O O O Si O Si O Si O O O O O Si Si Si O O Si Si O Si O Si O Si O O O Si O O O Si O O O Hf O O O Hf Hf Hf O O O Hf Hf O O O O O O O O O O O Hf O O Hf O Hf O Hf O O Hf Hf O O Hf O O Hf Hf Hf O O O O O Hf Hf Hf O O O O O O Hf O O O Hf Hf O O Hf Hf O O Li O Sn O O Sn O O O Li O Sn O Sn O O Sn O Sn O O", "tags": "100011010110110101000100011010111101001101001011100110001101101100100010121122221211212212122221111112212112212121122112222121111212211211122212111111111111111111111", "positions_angstrom": [[9.782, 7.932, 14.712], [0.661, 9.747, 8.306], [6.392, 0.08, 6.041], [7.056, 6.276, 7.931], [3.294, 3.72, 17.46], [6.509, 4.503, 9.808], [3.548, 4.322, 8.552], [2.799, 3.504, 13.18], [1.014, 5.761, 5.683], [1.568, 9.54, 10.878], [5.065, 7.088, 12.67], [2.032, 4.522, 5.982], [3.488, 7.636, 10.552], [7.335, 9.032, 9.887], [0.21, 8.219, 6.188], [9.004, 2.371, 9.705], [8.786, 9.761, 7.03], [0.799, 6.818, 10.407], [6.623, 9.384, 8.455], [3.448, 2.837, 9.2], [7.683, 5.137, 8.861], [4.702, 8.182, 11.493], [4.848, 4.446, 7.583], [6.923, 8.059, 6.105], [3.56, 4.6, 5.33], [9.894, 6.882, 9.53], [3.173, 5.362, 9.705], [0.083, 6.417, 8.094], [1.533, 10.379, 9.509], [8.781, 2.547, 8.055], [6.113, 8.268, 10.688], [2.406, 5.85, 12.146], [2.39, 9.956, 12.241], [3.963, 9.486, 12.156], [0.452, 0.403, 5.927], [4.74, 4.568, 11.966], [10.4, 6.648, 6.484], [6.131, 1.59, 6.608], [0.579, 3.036, 11.609], [9.653, 5.022, 13.862], [1.228, 3.154, 5.533], [3.493, 4.956, 12.966], [7.602, 1.926, 7.167], [0.953, 1.858, 6.494], [8.815, 8.17, 9.674], [5.069, 4.354, 5.976], [8.865, 5.665, 9.91], [7.521, -0.047, 10.548], [9.733, 0.795, 11.672], [2.431, 1.623, 7.103], [10.278, 2.245, 7.548], [1.66, 2.453, 12.753], [10.273, 1.886, 10.66], [3.51, 1.493, 8.295], [5.62, 2.829, 5.656], [5.017, 1.381, 7.762], [6.464, 6.398, 13.21], [6.207, 4.154, 11.385], [8.871, 6.285, 5.998], [2.402, 6.44, 10.638], [0.937, 1.355, 9.718], [7.275, 6.494, 6.339], [7.19, 5.21, 12.212], [0.637, 8.917, 14.746], [2.263, 4.556, 7.594], [8.531, 4.134, 7.923], [7.517, 7.574, 13.361], [10.399, 9.663, 6.86], [6.222, 5.468, 5.584], [3.064, 0.186, 9.105], [1.617, 9.268, 13.472], [7.186, 9.444, 6.92], [1.016, 1.013, 19.783], [4.401, 9.974, 23.412], [8.074, 8.757, 19.129], [1.056, -0.026, 17.866], [9.638, 2.327, 21.411], [7.898, 7.534, 23.367], [7.903, 9.976, 23.415], [6.149, 3.575, 22.995], [7.546, -0.148, 17.949], [7.9, 0.916, 21.89], [2.635, 1.306, 17.753], [5.678, 9.273, 18.331], [4.399, 2.281, 23.362], [2.258, 2.617, 16.053], [4.404, 6.161, 21.889], [9.65, 10.297, 21.601], [8.382, 5.338, 15.973], [4.398, 4.724, 23.42], [0.505, 1.744, 16.625], [2.644, 2.321, 21.41], [0.904, 4.721, 23.424], [9.646, 7.575, 21.409], [6.152, 10.298, 21.598], [7.932, 6.277, 19.71], [3.106, 6.561, 17.503], [4.352, 1.166, 19.816], [2.698, 2.58, 19.334], [2.968, 9.357, 18.208], [4.378, 8.809, 15.677], [6.153, 8.826, 22.987], [6.146, 2.324, 21.407], [4.531, 5.082, 18.245], [7.899, 4.726, 23.424], [9.804, 2.19, 19.279], [8.248, 2.7, 15.804], [0.894, 2.279, 23.365], [9.648, 3.576, 22.999], [7.897, 5.188, 17.865], [6.152, 5.045, 21.605], [7.113, 0.005, 13.511], [7.9, 6.164, 21.895], [8.981, 3.771, 18.557], [6.279, 5.403, 14.459], [2.654, 8.823, 22.987], [0.904, 6.158, 21.892], [6.275, 7.693, 19.263], [3.635, 1.25, 15.543], [2.66, 7.57, 21.403], [7.893, 2.282, 23.367], [4.408, 7.532, 23.36], [9.652, 5.048, 21.612], [2.512, 7.671, 19.192], [4.4, 0.912, 21.887], [10.344, 5.928, 15.516], [0.977, 6.384, 19.758], [7.711, 1.351, 19.67], [5.916, 1.136, 17.541], [0.909, 7.529, 23.359], [6.283, 3.914, 18.148], [2.652, 5.043, 21.602], [9.651, 8.827, 22.992], [6.116, 6.395, 17.75], [0.695, 8.78, 18.998], [0.902, 9.97, 23.418], [9.726, 7.502, 19.283], [7.926, 4.168, 14.407], [4.375, 6.645, 19.728], [2.648, 10.295, 21.598], [0.899, 0.911, 21.892], [2.65, 3.574, 22.995], [9.776, 6.439, 17.614], [6.153, 7.573, 21.403], [9.882, 4.57, 12.097], [9.874, 10.286, 14.423], [4.282, 10.426, 16.973], [9.508, 0.462, 18.122], [4.329, 3.832, 19.787], [8.141, 9.112, 14.403], [1.034, 4.516, 16.101], [7.678, 9.49, 16.246], [1.446, 7.318, 15.087], [0.581, 4.867, 18.137], [8.685, 2.546, 13.3], [7.784, 1.146, 12.092], [6.496, 2.617, 11.676], [9.719, 1.688, 15.003], [1.12, 9.553, 16.142], [2.343, 1.079, 12.278], [5.907, 2.302, 19.28], [3.643, 5.56, 14.473], [3.335, 7.189, 15.579], [0.953, 3.451, 19.238], [0.982, 2.265, 14.21]]}, "run_times": ["melt and quench of 2 cells with the learned potential PET-MAD, 64 runs (165 atoms): 2,043 to 7,352 s each on 4 vCPUs (AMD EPYC, Intel Xeon).", "r²SCAN relaxation, 126 runs (165 atoms): 115 to 735 s each on 16 vCPUs (AMD EPYC, Intel Xeon).", "HSE06 single point, 3 runs (165 atoms): 440 to 572 s each on 16 vCPUs (AMD EPYC)."]}